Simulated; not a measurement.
{"material": "amorphous SiO₂/largely crystalline HfO₂ with an oxide layer of 50% Mg and 50% W", "family": "dipole layers between amorphous silica and largely crystalline hafnia", "design": {"dopant": "Mg", "codopant": "W", "share": 50}, "added_cations_1e14_per_cm2": {"Mg": 3.63, "W": 3.63}, "method": "Learned potentials made this structure. NEP89 quenched the two films, and PET-MAD relaxed them, and then, with every mass set to 25 u, melted the middle of the stack at 5000 K, held it at 3200 K for 4.5 ps, cooled it to 1400 K in 9 ps and then to 100 K, and relaxed it. r²SCAN at 500 eV (PAW, Γ point, dipole correction) then relaxed it for up to 12 steps, towards 0.12 eV/Å. Atoms tagged 0 stayed where the potentials put them, and those tagged 2 moved as one body. The undoped stacks' and crystalline oxides' values were calculated beforehand in the DFT code, with the same PAW files. A threshold shift is the vacuum step of a blank, which is the same stack with a layer of HfO₂, less this stack's.", "check_against_measurements": "This method missed its check: for six elements, differences between mean shifts were 0.32 V off, where 0.25 was allowed and predicting no change gives 0.44. That supports a large change's direction, and not its size. The other quantities are unchecked. No measured shift was compared for W.", "limits": "There is no silicon channel, gate metal or fixed charge, and the layer was put at the interface by hand. The potentials have no explicit long-range electrostatics. PET-MAD's energies favour large dipoles more than r²SCAN's do, so it probably exaggerates differences between layers. The slab's free faces can set its gap. The melt's height is fixed by an assumed volume for each oxide, which the added thickness mostly repeats.", "note": "This is one small glass. Its step scatters from glass to glass by 0.6 to 1.2 V, depending on the layer, so only the mean of many is a prediction. A state's shares are as the DFT code divides it among the atoms, and another division would give other shares.", "zero_of_the_shifts": "The blank only adds HfO₂ to HfO₂, which should shift nothing, yet its vacuum step lies 0.26 ± 0.05 V from that of the stack with no layer, for an unknown cause. So the zero of these shifts is unsure by about that much, and those from the blank were mostly more negative than the measured ones. This layer's mean shift is negative from the blank and positive from the stack with no layer, so the calculation doesn't show which way it moves a threshold.", "threshold_shift_of_all_cells_V": {"mean": -0.218, "standard_error": 0.084, "cells": 128, "mean_from_the_stack_with_no_layer": 0.047}, "r2SCAN": {"vacuum_step_hafnia_less_silica_eV": -3.162, "slab_gap_eV": 2.092, "highest_filled_state_shares": {"O": 0.95, "Si": 0.04, "Hf": 0.0, "W": 0.01, "Mg": 0.01}, "lowest_empty_state_shares": {"O": 0.38, "Si": 0.0, "Hf": 0.08, "W": 0.54, "Mg": 0.0}, "threshold_shift_V": 1.7, "largest_force_left_eV_per_angstrom": 0.397, "dopants": {"Mg": {"effective_coordination_number": 4.43, "oxygen_bond_angstrom": 2.036, "share_of_its_oxygens_on_Si": 0.5, "share_of_its_oxygens_on_Hf": 0.38}, "W": {"effective_coordination_number": 4.51, "oxygen_bond_angstrom": 1.839, "share_of_its_oxygens_on_Si": 0.1, "share_of_its_oxygens_on_Hf": 0.7}}, "Si_O_Si_bridges": 44, "oxygens_on_one_Si": 8, "O_O_bonds": 0}, "structure_from_the_learned_potentials": {"cell_angstrom": [10.5, 10.5, 29.0], "elements": "O Si O O O O O O O O O O O Si Si Si O O Si Si O O O O Si Si O Si Si O Si O Si O O O O Si O Si Si O O O Si O O O O O Si O O O O O O O Si O Si O Si O O Si Si Si Si O O O Hf O O Hf Hf O O O O O O O O O O O O Hf O O O Hf O Hf O O O O O O Hf O Hf O O Hf Hf Hf O O Hf O O O Hf Hf O O O O Hf O Hf Hf O Hf O Hf O Hf O O Hf Hf O O O Hf O O O Hf W O O Mg O O O O O Mg W O O Mg O W O O O O O O W Mg", "tags": "011001110001000011001101111100011001001110000010100101100001111000110011111211222221112122211112112122211122112122221122112121221122211222111212111111111111111111111111", "positions_angstrom": [[9.02, 7.674, 6.019], [8.167, 7.237, 12.066], [3.416, 7.973, 10.785], [6.569, 7.898, 8.628], [5.704, 0.952, 7.67], [2.317, 9.879, 12.334], [6.607, 6.899, 12.621], [2.533, 1.669, 9.801], [7.184, 9.766, 6.081], [5.627, 4.313, 5.452], [6.888, 3.154, 7.337], [8.993, 3.078, 12.455], [9.786, 10.264, 5.978], [10.114, 6.482, 6.357], [3.222, 9.884, 6.299], [6.782, 3.162, 5.709], [9.227, 7.787, 13.184], [4.449, 5.458, 12.833], [4.653, 4.762, 6.718], [9.652, 3.538, 5.993], [5.605, 6.064, 10.325], [1.173, 6.768, 10.522], [3.261, 10.345, 7.851], [5.811, 2.731, 9.694], [5.797, 5.658, 11.892], [2.155, 7.852, 9.752], [1.719, 9.43, 9.613], [1.5, 5.569, 11.555], [9.175, 4.836, 8.615], [6.327, 1.685, 5.218], [5.993, 0.391, 6.146], [7.069, 10.145, 10.046], [1.529, 0.57, 13.09], [0.166, 2.249, 5.852], [3.303, 5.57, 6.294], [0.214, 5.02, 12.353], [5.41, 5.811, 7.684], [2.508, 6.942, 6.711], [4.15, 2.63, 11.669], [5.722, 2.738, 11.313], [7.715, 8.837, 9.356], [2.224, 7.022, 8.303], [3.272, 8.268, 6.218], [9.987, 6.098, 7.949], [8.67, 9.215, 6.509], [1.891, 0.118, 5.677], [8.336, 7.965, 10.594], [4.352, 3.371, 7.555], [6.531, 1.48, 11.876], [10.084, 5.055, 5.546], [0.534, 0.724, 6.381], [9.713, 4.24, 10.03], [1.067, 7.062, 5.999], [1.7, 1.985, 12.264], [8.431, 5.675, 11.707], [8.748, 9.251, 8.131], [8.274, 3.358, 5.137], [9.363, 3.619, 7.576], [5.638, 2.512, 8.143], [6.318, 4.118, 11.884], [6.433, 10.381, 11.555], [4.84, 10.048, 11.455], [9.367, 4.363, 11.647], [4.597, 10.316, 5.578], [0.81, 0.624, 8.01], [6.348, 6.304, 8.884], [2.637, 2.646, 11.139], [3.71, 9.028, 12.042], [2.168, 0.381, 8.9], [7.698, 5.417, 8.879], [7.241, 9.572, 12.657], [2.259, 4.248, 10.933], [2.209, 2.323, 15.78], [8.864, 9.057, 17.736], [4.18, 6.411, 15.367], [2.037, 0.713, 23.43], [2.245, 0.126, 19.843], [0.522, 1.532, 17.067], [3.786, 7.112, 23.862], [3.786, 9.919, 23.802], [7.285, 9.921, 23.81], [7.288, 1.862, 23.861], [3.787, 4.67, 23.808], [7.382, 8.972, 20.239], [7.256, 4.145, 20.138], [3.897, 8.936, 16.215], [9.027, 4.716, 21.854], [1.85, 9.906, 17.963], [9.036, 7.437, 22.046], [9.036, 0.715, 23.433], [5.535, 9.964, 21.849], [8.476, 0.568, 15.125], [8.517, 3.737, 15.678], [8.117, 7.19, 16.969], [0.658, 5.716, 19.719], [2.037, 5.964, 23.435], [9.568, 6.406, 15.906], [5.982, 10.343, 18.145], [9.026, 9.965, 21.848], [1.875, 2.005, 19.145], [7.285, 4.672, 23.816], [5.536, 4.716, 21.853], [5.538, 0.714, 23.434], [4.188, 8.355, 13.384], [1.943, 7.198, 19.645], [3.457, 8.634, 20.162], [3.787, 1.86, 23.86], [0.288, 3.3, 22.334], [9.207, 9.66, 19.632], [2.09, 4.083, 19.495], [2.034, 4.712, 21.852], [0.152, 0.619, 19.978], [3.789, 8.55, 22.331], [2.038, 2.185, 22.043], [5.537, 7.437, 22.049], [2.034, 9.96, 21.847], [5.476, 9.074, 19.585], [9.109, 4.885, 19.734], [0.285, 9.919, 23.8], [0.288, 7.112, 23.86], [9.453, 3.634, 18.094], [0.406, 8.577, 20.164], [0.287, 8.549, 22.33], [2.238, 0.822, 14.575], [7.287, 3.305, 22.337], [0.013, 4.585, 16.219], [7.288, 7.113, 23.863], [3.788, 3.301, 22.334], [0.15, 3.333, 20.2], [5.041, 1.843, 18.339], [0.289, 1.86, 23.859], [9.036, 5.966, 23.438], [5.539, 2.187, 22.048], [1.545, 4.034, 17.521], [7.646, 10.488, 16.75], [5.538, 5.965, 23.438], [9.037, 2.189, 22.046], [0.286, 4.67, 23.805], [3.341, 5.766, 19.593], [5.4, 5.123, 19.649], [3.187, 3.764, 14.711], [2.037, 7.434, 22.045], [3.992, 3.398, 20.093], [7.286, 8.554, 22.334], [2.216, 8.729, 16.621], [8.802, 0.97, 18.541], [10.451, 0.395, 13.309], [0.283, 6.983, 14.131], [1.468, 5.668, 15.146], [5.658, 7.096, 19.174], [6.96, 8.648, 16.003], [6.879, 5.64, 16.676], [2.133, 6.363, 12.869], [5.302, 8.138, 14.871], [10.396, 2.017, 18.628], [5.547, 3.901, 18.028], [3.694, 1.805, 17.03], [8.894, 9.754, 13.588], [0.455, 3.105, 15.037], [6.829, 3.808, 16.341], [8.612, 6.48, 18.775], [1.124, 8.564, 15.248], [6.72, 1.961, 17.018], [2.002, 7.249, 17.627], [5.847, 3.688, 14.977], [4.162, 0.567, 19.719], [3.213, 5.504, 14.236], [9.444, 2.094, 14.038]]}, "structure_after_r2SCAN": {"cell_angstrom": [10.5, 10.5, 29.0], "elements": "O Si O O O O O O O O O O O Si Si Si O O Si Si O O O O Si Si O Si Si O Si O Si O O O O Si O Si Si O O O Si O O O O O Si O O O O O O O Si O Si O Si O O Si Si Si Si O O O Hf O O Hf Hf O O O O O O O O O O O O Hf O O O Hf O Hf O O O O O O Hf O Hf O O Hf Hf Hf O O Hf O O O Hf Hf O O O O Hf O Hf Hf O Hf O Hf O Hf O O Hf Hf O O O Hf O O O Hf W O O Mg O O O O O Mg W O O Mg O W O O O O O O W Mg", "tags": "011001110001000011001101111100011001001110000010100101100001111000110011111211222221112122211112112122211122112122221122112121221122211222111212111111111111111111111111", "positions_angstrom": [[9.02, 7.674, 6.019], [8.31, 7.154, 11.967], [3.495, 7.954, 10.56], [6.569, 7.898, 8.628], [5.704, 0.952, 7.67], [2.406, 9.716, 12.248], [6.778, 6.858, 12.631], [2.554, 1.624, 9.858], [7.184, 9.766, 6.081], [5.627, 4.313, 5.452], [6.888, 3.154, 7.337], [9.151, 2.98, 12.242], [9.786, 10.264, 5.978], [10.114, 6.482, 6.357], [3.222, 9.884, 6.299], [6.782, 3.162, 5.709], [9.338, 7.795, 13.032], [4.6, 5.403, 12.715], [4.653, 4.762, 6.718], [9.652, 3.538, 5.993], [5.67, 6.097, 10.343], [1.189, 6.76, 10.506], [3.261, 10.345, 7.851], [5.861, 2.699, 9.688], [5.949, 5.623, 11.857], [2.13, 7.857, 9.696], [1.68, 9.43, 9.607], [1.577, 5.54, 11.498], [9.175, 4.836, 8.615], [6.327, 1.685, 5.218], [5.993, 0.391, 6.146], [7.137, 10.123, 10.084], [1.66, 0.369, 13.064], [0.166, 2.249, 5.852], [3.303, 5.57, 6.294], [0.265, 5.074, 12.341], [5.41, 5.811, 7.684], [2.508, 6.942, 6.711], [4.251, 2.671, 11.663], [5.814, 2.734, 11.295], [7.728, 8.823, 9.329], [2.224, 7.022, 8.303], [3.272, 8.268, 6.218], [9.987, 6.098, 7.949], [8.67, 9.215, 6.509], [1.891, 0.118, 5.677], [8.373, 7.941, 10.547], [4.352, 3.371, 7.555], [6.577, 1.458, 11.886], [10.084, 5.055, 5.546], [0.534, 0.724, 6.381], [9.851, 4.273, 9.97], [1.067, 7.062, 5.999], [1.97, 1.851, 12.42], [8.5, 5.606, 11.62], [8.748, 9.251, 8.131], [8.274, 3.358, 5.137], [9.363, 3.619, 7.576], [5.638, 2.512, 8.143], [6.487, 4.095, 11.809], [6.414, 10.383, 11.526], [4.837, 10.07, 11.352], [9.492, 4.333, 11.561], [4.597, 10.316, 5.578], [0.81, 0.624, 8.01], [6.348, 6.304, 8.884], [2.726, 2.581, 11.187], [3.788, 8.917, 11.853], [2.168, 0.381, 8.9], [7.698, 5.417, 8.879], [7.102, 9.555, 12.726], [2.248, 4.144, 10.957], [2.447, 2.304, 15.527], [9.196, 9.059, 17.259], [4.345, 6.324, 15.286], [2.37, 0.64, 22.911], [2.562, 0.085, 19.324], [0.67, 1.439, 16.677], [4.119, 7.039, 23.343], [4.119, 9.846, 23.283], [7.618, 9.848, 23.291], [7.621, 1.789, 23.342], [4.12, 4.596, 23.288], [7.696, 8.911, 19.738], [7.575, 4.112, 19.613], [4.336, 9.116, 15.545], [9.359, 4.643, 21.335], [2.256, 10.038, 17.439], [9.368, 7.364, 21.527], [9.368, 0.642, 22.913], [5.868, 9.891, 21.33], [8.603, 0.64, 14.786], [8.76, 3.671, 15.216], [8.342, 7.178, 16.543], [1.01, 5.682, 19.029], [2.37, 5.891, 22.916], [9.766, 6.345, 15.521], [6.226, 10.333, 17.684], [9.358, 9.892, 21.329], [2.134, 1.969, 18.697], [7.617, 4.599, 23.297], [5.868, 4.643, 21.334], [5.87, 0.641, 22.915], [4.34, 8.126, 13.084], [2.304, 7.206, 18.907], [3.783, 8.565, 19.649], [4.119, 1.787, 23.341], [0.62, 3.227, 21.815], [9.544, 9.564, 19.153], [2.402, 4.053, 18.982], [2.367, 4.638, 21.333], [0.466, 0.542, 19.544], [4.121, 8.476, 21.812], [2.37, 2.112, 21.524], [5.87, 7.364, 21.53], [2.367, 9.887, 21.328], [5.776, 9.057, 19.102], [9.419, 4.896, 19.234], [0.617, 9.846, 23.281], [0.62, 7.039, 23.341], [9.712, 3.602, 17.648], [0.766, 8.505, 19.632], [0.62, 8.476, 21.811], [2.33, 0.452, 14.638], [7.619, 3.232, 21.818], [0.193, 4.511, 15.824], [7.621, 7.04, 23.344], [4.12, 3.228, 21.815], [0.462, 3.333, 19.725], [5.337, 1.872, 17.979], [0.621, 1.787, 23.34], [9.368, 5.893, 22.918], [5.872, 2.114, 21.529], [1.82, 3.858, 17.04], [7.901, 10.487, 16.411], [5.87, 5.892, 22.919], [9.37, 2.116, 21.527], [0.618, 4.597, 23.286], [3.662, 5.718, 19.025], [5.715, 5.136, 19.117], [3.424, 3.707, 14.509], [2.369, 7.361, 21.526], [4.315, 3.337, 19.591], [7.619, 8.481, 21.815], [2.64, 9.06, 15.895], [9.036, 0.943, 18.23], [10.577, 0.276, 13.148], [0.476, 6.921, 13.846], [1.655, 5.613, 14.953], [5.988, 7.092, 18.627], [7.32, 8.671, 15.545], [7.162, 5.6, 16.208], [2.305, 6.336, 12.721], [5.951, 8.359, 14.039], [10.641, 1.962, 18.245], [5.773, 3.935, 17.533], [4.016, 1.815, 16.665], [8.955, 9.729, 13.397], [0.713, 3.022, 14.687], [7.076, 3.772, 15.898], [8.89, 6.515, 18.367], [1.472, 8.433, 14.712], [7.036, 1.999, 16.708], [2.509, 7.563, 17.013], [6.083, 3.574, 14.549], [4.472, 0.545, 19.323], [3.402, 5.488, 14.123], [9.653, 2.053, 13.806]]}, "run_times": ["melt and quench of 2 cells with the learned potential PET-MAD, 64 runs (168 atoms): 2,163 to 6,279 s each on 4 vCPUs (AMD EPYC, Intel Xeon).", "r²SCAN relaxation, 128 runs (168 atoms): 108 to 1,215 s each on 16 vCPUs (AMD EPYC, Intel Xeon).", "HSE06 single point, 4 runs (168 atoms): 489 to 774 s each on 16 vCPUs (AMD EPYC)."]}